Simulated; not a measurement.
{"formula": "Mo3Ni2N", "space_group": "P4_132", "property": "plasma frequency and Fermi velocity", "method": {"name": "r²SCAN", "program": "The DFT code and BoltzTraP2 26.3.1", "known_error": "In our tests on 28 metals, its plasma frequencies missed the measured ones by 13% in the median and were mostly too high, most of all in the magnets Fe and FeSn, at 1.7 and 2.6 times the measured."}, "notes": ["BoltzTraP2 interpolated the bands from 204 irreducible k-points. The sums over the Fermi surface are at 300 K, without spin–orbit coupling. The plasma frequency is Drude's, unscreened. All electrons are taken to have one mean free path λ, which isn't calculated. Correlations that make electrons heavier are left out."], "caution": "The crystal's structure or ground state is in some doubt; see the notes after the results.", "structure": {"cell": {"a": 6.609}, "sites": [["Mo", "12d", 0.125, 0.2003, 0.4503], ["Ni", "8c", 0.0666, 0.0666, 0.0666], ["N", "4a", 0.375, 0.375, 0.375]], "relaxed_in": "r²SCAN", "starting_structure": "a measured one from the Crystallography Open Database"}, "values": {"plasma_frequency_eV": 1.51, "rms_fermi_velocity_1e5_m_per_s": 1.75, "resistivity_times_mean_free_path_1e-16_ohm_m2": 41.0}, "ground_state": {"method": "r²SCAN", "program": "dft", "energy_above_hull_meV_per_atom": 0, "magnetic_order": "none"}, "notes_on_the_results": {"notes": ["On their own k-mesh, these sums have 0.34 states per eV and atom at the Fermi level.", "The remaining notes are on the crystal's structure and ground state.", "Learned potentials relaxed some other structures of this formula and put them higher, and DFT didn't calculate them, so one may still be lower."]}, "run_times": {"this_property": ["r²SCAN single point with band energies, 7 runs (24 atoms, 256 k-points): from 17 s (bands at 19 k-points) to 1.8 min (bands at 320 k-points) on 16 vCPUs (AMD EPYC), summing to 7.2 min.", "BoltzTraP2, band interpolation and Boltzmann transport, 4 runs (24 atoms, 11 bands): from 3 s (19 irreducible k-points) to 4 s (204 irreducible k-points) on 4 vCPUs (Intel Xeon), summing to 13 s.", "Together these used 1.9 vCPU-hours."]}}